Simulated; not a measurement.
{"formula": "Ba6Zn2Ga", "space_group": "Fmmm", "property": "electric field gradients and quadrupole couplings", "method": {"name": "r²SCAN+rVV10", "program": "dft", "known_error": "In our tests on 74 crystals, 83 quadrupole couplings of various elements lay typically 10% from the measured ones, and within 25% four times in five, though small ones can be far off."}, "notes": ["The gradients are for atoms at rest. Vzz is the tensor's principal value of largest size. A coupling is the size of eQVzz/h, for the isotope's tabulated quadrupole moment Q (Stone, IAEA, INDC(NDS)-0833, 2021). A site's number counts its element's sites in the structure's order."], "caution": "Some of these results are doubtful; see the notes after them.", "values": {"sites": {"Ba1": {"Vzz_1e21_V_per_m2": -2.99, "asymmetry": 0.78, "isotope": "137Ba", "quadrupole_coupling_size_MHz": 17.1, "highest_NQR_line_MHz": 9.35}, "Ba2": {"Vzz_1e21_V_per_m2": 2.23, "asymmetry": 0.84, "isotope": "137Ba", "quadrupole_coupling_size_MHz": 12.7, "highest_NQR_line_MHz": 7.07}, "Zn": {"Vzz_1e21_V_per_m2": 0.35, "asymmetry": 0.65, "isotope": "67Zn", "quadrupole_coupling_size_MHz": 1.02, "highest_NQR_line_MHz": 0.286}, "Ga": {"Vzz_1e21_V_per_m2": -0.09, "asymmetry": 0.33, "Vzz_axis": "along c", "isotope": "69Ga", "quadrupole_coupling_size_MHz": 0.363, "highest_NQR_line_MHz": 0.185}}}, "structure": {"cell": {"a": 5.826, "b": 15.041, "c": 17.463}, "sites": [["Ba", "8h", 0, 0.3751, 0], ["Ba", "16m", 0, 0.1245, 0.1659], ["Zn", "8i", 0, 0, 0.3321], ["Ga", "4a", 0, 0, 0]], "relaxed_in": "r²SCAN+rVV10", "starting_structure": "a calculated one from the Alexandria database"}, "ground_state": {"method": "r²SCAN+rVV10", "program": "dft", "energy_above_hull_meV_per_atom": 0, "magnetic_order": "none"}, "notes_on_the_results": {"notes": ["At Ga, a coarser mesh of k-points changes the gradient by 13%.", "By Löwdin's projections, Ga's p orbital along the axis of Vzz holds 0.73 electrons, and the two across it 0.76 each on average. These counts move charge from anions to cations, so they compare only between sites with like neighbours, and to about 0.03 electron. In our tests an imbalance of under 0.2 electron followed the gradient poorly.", "At Ba1, Ba2 and Zn, a coarser mesh of k-points may change the gradient by up to a quarter, or by 0.04 × 10²¹ V/m² where it is small.", "Where the asymmetry is near 1, Vzz's sign and axis say little."]}, "run_times": {"this_property": ["r²SCAN+rVV10 single point with electric field gradients, 2 runs (9 atoms): 22 s (648 k-points) and 32 s (1,029 k-points) on 16 vCPUs (AMD EPYC).", "r²SCAN+rVV10 single point (9 atoms, 324 k-points): 19 s on 16 vCPUs (AMD EPYC).", "Together these used 19 vCPU-minutes."]}}